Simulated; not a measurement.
{"formula": "ZrO2", "space_group": "Pca2_1", "property": "point defect", "of": {"defect": "interstitial H"}, "method": {"name": "r²SCAN supercell at one k-point, searched from several starting structures in PBEsol, corrected for its size, and set against HSE06's band edges, with the energies of the states that are stable or nearly so from a larger supercell of 192 atoms", "program": "VASP 6.6.1, with our DFT code for the band edges and the permittivity, and pydefect 0.10.1 for the correction", "known_error": "Hydrogen's levels were 0.07 eV from measured ones on average in eight semiconductors, though in wide gaps it came out deep where a shallow state is also seen; formation energies were 0.5 eV off for Schottky and Frenkel pairs, nearly all in halides, and a like calculation of neutral oxygen vacancies was 0.8 eV off; those tests had no larger supercell."}, "notes": ["Charges from +1 to −1 were calculated, in a supercell of 96 atoms whose images lie 10.6 Å apart. There, at one mean-value k-point, away from Γ, VASP relaxed 18 defect structures with PBEsol, and then, with r²SCAN, the best at each charge that the defect held. A relaxation stops, often at its first step in the second functional, once it is predicted to gain under 4 meV more in the first or 8 meV in the second, and that gain is counted. One that runs out of steps may have up to 50 meV left. The size correction (after Kumagai and Oba) uses a static permittivity of 22 to 28 by axis.", "Only its likeliest places were calculated, so a lower one may have been missed. Only the nearest neighbours are listed, so longer bonds may be left out. HSE06 often makes so wide a gap too narrow, by a few tenths of an eV or, in the widest, by over 2 eV, so levels may lie further from one edge or both than is given, and one just inside the true gap may be missed. The edges' error also passes into the formation energies of charged states, and of those with a shallow or localised carrier.", "The remaining notes are on the crystal's structure and ground state.", "The gap in r²SCAN is typically 20 to 30% too narrow, by our tests."], "caution": "Some of these results are doubtful; see the notes after them.", "values": {"host_band_gap_eV": 5.5, "stable_charges": [1, -1], "transition_levels": [{"charges": "+1/-1", "above_valence_band_eV": 3.87, "below_conduction_band_eV": 1.62}], "formation_energy_with_fermi_level_at_valence_band_top_eV": {"+1": -1.88, "-1": 5.86}, "formation_energy_with_fermi_level_in_mid_gap_eV": 0.87, "growth_for_these_energies": {"favours_the_defect": "most", "chemical_potentials_from_elements_at_0_K_eV": {"H": -0.71}, "in_equilibrium_with": ["H₂ gas at 1000 K and 1 bar"]}}, "structure": {"cell": {"a": 5.287, "b": 5.073, "c": 5.098}, "sites": [["Zr", "4a", 0.0306, 0.2336, 0], ["O", "4a", 0.1342, 0.4323, 0.3582], ["O", "4a", 0.2294, 0.9637, 0.7512]], "relaxed_in": "r²SCAN", "starting_structure": "a calculated one from the Materials Project"}, "ground_state": {"method": "r²SCAN", "program": "our DFT code", "energy_above_hull_meV_per_atom": 17, "magnetic_order": "none"}, "notes_on_the_results": {"notes": ["Aligned by the mean electrostatic potential, HSE06's valence-band top lies 0.73 eV below r²SCAN's, and its conduction-band bottom 0.38 eV above r²SCAN's, whose gap is 4.39 eV with the supercell's settings. Unless it is said below, a deep level stays put while those edges move, so its depth changes by that edge's shift.", "With r²SCAN, VASP also relaxed the states that are stable or nearly so in a larger supercell, of 192 atoms whose images lie 14.4 Å apart, and corrected them likewise. That changed their energies by +0.01 eV at +1, 0.00 eV at 0 and +0.03 eV at −1. The results include those changes, while the structures and any other state's energy are the first cell's. Counting from the valence-band top, the first cell alone gave (+1/−1) at 3.86 eV.", "The level (+1/−1) takes more than one electron at once (negative U), and there the charge 0 lies 1.11 eV higher with its electron self-trapped (and its self-interaction taken out).", "At a charge of +1, it has 1 O at 0.99 Å. At a charge of −1, it has 2 Zr at 1.98 to 2.02 Å and 5 O at 2.12 to 2.37 Å.", "These further numbers aren't settled. The distortion that traps the electron costs 0.72 eV, so that its light would peak at 4.26 eV.", "With the Fermi level at the valence-band top, the formation energy is 3.10 eV at a charge of 0. By these runs that charge is never stable.", "H₂ is taken as no richer than at 1000 K and 1 bar, and all else is at 0 K. Steam and hydrogen's other gaseous compounds are counted only as solids at 0 K, so in a crystal that hydrogen reduces easily the true formation energy is higher. With the Fermi level less than 1.88 eV above the valence-band top its energy is below zero, so it would form until it had pushed the Fermi level back.", "The remaining notes are on the crystal's structure and ground state.", "The crystal lies 17 meV per atom above another structure of this formula, a measured one (COD 2300296) in space group P2_1/c."]}, "run_times": {"this_property": ["Our DFT code, r²SCAN single point (12 atoms, 72 k-points): 4 s on 4 vCPUs (AMD EPYC).", "Our DFT code, HSE06 single point with band energies (12 atoms, 36 k-points, bands at 8 k-points): 55 s on 16 vCPUs (Intel Xeon).", "Our DFT code, r²SCAN single point with band energies (12 atoms, 128 k-points, bands at 4 k-points): 6 s on 4 vCPUs (AMD EPYC).", "Our DFT code, r²SCAN DFPT Γ-point phonons, permittivity and Born charges with their ground state (12 atoms, 72 k-points, further k-points of its own for the field's response): 13 s on 16 vCPUs (AMD EPYC).", "pydefect, finite-size charge corrections, 29 runs: 1 to 6 s each on 4 vCPUs (AMD EPYC), summing to 81 s.", "Its runs, timed or not, include those on the perfect crystal, and any on an element, but not those behind its hull of competing phases."]}}